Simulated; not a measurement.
{"series": "O K edges: added H atoms in amorphous In–Ga–Zn oxide (In:Ga:Zn = 3:1:2)", "what_changes": "the site", "about": "These values are gathered from the members' own records, and the series may have further members that aren't given here. A pair of members is compared in the methods that have both. The methods disagree on it if two put it in opposite orders, each by more than any stated margin, and it's otherwise too close to tell if one is within that margin. Signs are counted likewise. A percentage is null where the mean size is within the margin. Agreement between methods doesn't show that they're right.", "quantities": [{"quantity": "the edge of a hydroxyl's O at charge +1, in eV", "methods_and_checks": ["Plane-wave PAW DFT in VASP 6.6.1, with the potentials In_d, Ga_d_GW, Zn, O and H, at 450 eV, in a periodic amorphous cell of about 72 metal atoms, made self-consistent at the one k-point (¼, ¼, ¼). Each run begins with a rough one in PBEsol, which in a charged cell gives a BRMIX warning, as it starts from neutral atoms. Every run is a single point at a structure that r²SCAN relaxed in our DFT code, in a cell that a learned potential had quenched. A defect's structure is a minimum from a search about one site. It needn't be the lowest there, nor its charge the stable one. The cell has one defect for about 100 O, and a uniform background cancels any charge. Its O are matched to the perfect film's by the least movement, which also names any vacant site, and a distance from the defect is from the nearest of that site and its H. The O K edge is the absorption of X-rays by one O's 1s electron, in the dipole approximation, as the mean of three polarisations. The cell is made self-consistent, without spin, with a whole 1s electron or half of one taken from that O and from the cell, in the meta-GGA r²SCAN or LAK. With that density held, the empty levels are found at four special k-points. A line's energy is its level, plus the cost in total energy of the whole hole in the same functional, plus one constant for each method, which puts crystalline ZnO's highest peak at 537.6 eV, the median of seven published spectra, which span 1.1 eV. Lines are Gaussians, 1 eV wide at half height, and there are no vibrations or excitations of a second electron. Everything is for 528 to 548 eV. The edge is where the cross-section first reaches 0.25 Mb, the mean energy is weighted by it, and a peak is a maximum that stands out by 3% of the highest. An initial-state shift is the depth of r²SCAN's 1s level with no hole, less the mean in the perfect cell. For that, the levels of the half of the atoms that lie furthest from the defect are aligned with the perfect cell's. The O is the hydroxyl's, or at a vacancy the one within 4 Å whose level the vacancy changes most, up or down. It's compared with the O at the same site of the perfect film. A film's spectrum would be the mean over all its O. The initial-state shifts aren't corrected for the charged defect's periodic images or background. In, Ga and Zn count as bonded to O within 2.65, 2.35 and 2.5 Å, and to H within 2.45, 2.2 and 2.25, and H to O within 1.3. At three sites in r²SCAN with a whole hole, a 3×3×3 mesh in place of the four k-points changed the cross-section by 1% on average, and moved the edge and peaks by at most 0.1 eV, though a faint peak can come or go. No larger cell was tried, and no second code has repeated a spectrum. Six measured peaks of crystalline β-Ga₂O₃, In₂O₃ and Mg(OH)₂ were compared with our nearest ones. On the scale that we had fixed beforehand, from the highest peaks of ZnO and MgO, r²SCAN's with a whole hole were 1.0 eV off on average, or 30% of the peaks' spacing, which misses our bar of 15%. That matched different peaks of MgO, so after seeing the spectra we set the scale here on ZnO alone. On it the miss is 0.5 eV (15%) with a whole hole in either functional, which is no fresh test. Half a hole does as well on the oxides, but gives no separate first peak in the hydroxide. The heights weren't checked, and we found no measured spectrum of a film like these or of a defect."], "members": [{"member": "cell 1, site 120, O 120 (In2Zn)", "note": "Its form leaves a lasting rearrangement of the film.", "r²SCAN, whole hole": 533.3, "r²SCAN, half a hole": 533.39, "LAK, whole hole": 533.23}, {"member": "cell 1, site 154, O 105 (In2Zn)", "r²SCAN, whole hole": 533.36, "r²SCAN, half a hole": 533.28, "LAK, whole hole": 533.4}, {"member": "cell 1, site 99, O 111 (In2Zn)", "r²SCAN, whole hole": 533.52, "r²SCAN, half a hole": 533.63, "LAK, whole hole": 533.53}, {"member": "cell 2, site 140, O 149 (Zn3)", "r²SCAN, whole hole": 533.87, "r²SCAN, half a hole": 533.83, "LAK, whole hole": 533.93}, {"member": "cell 2, site 143, O 118 (InZn2)", "r²SCAN, whole hole": 533.86, "r²SCAN, half a hole": 533.91, "LAK, whole hole": 533.91}, {"member": "cell 2, site 145, O 127 (In3)", "r²SCAN, whole hole": 533.08, "r²SCAN, half a hole": 533.03, "LAK, whole hole": 533.1}, {"member": "cell 2, site 148, O 162 (InGaZn)", "r²SCAN, whole hole": 534.11, "r²SCAN, half a hole": 534.53, "LAK, whole hole": 534.17}, {"member": "cell 3, site 132, O 81 (In2Zn)", "r²SCAN, half a hole": 533.08, "LAK, whole hole": 533.19}, {"member": "cell 3, site 135, O 143 (In2Zn)", "r²SCAN, whole hole": 532.97, "r²SCAN, half a hole": 533.19, "LAK, whole hole": 533.04}, {"member": "cell 3, site 78, O 91 (InZn)", "r²SCAN, whole hole": 533.0, "r²SCAN, half a hole": 532.96, "LAK, whole hole": 533.09}, {"member": "cell 3, site 82, O 100 (In2)", "r²SCAN, whole hole": 533.17, "r²SCAN, half a hole": 533.23, "LAK, whole hole": 533.26}, {"member": "cell 4, site 103, O 163 (In2Zn)", "note": "Its form leaves a lasting rearrangement of the film.", "r²SCAN, whole hole": 533.78, "r²SCAN, half a hole": 533.82}, {"member": "cell 4, site 139, O 81 (GaZn)", "note": "Its form lies over another that a wider search found at its site.", "r²SCAN, whole hole": 533.59, "LAK, whole hole": 533.62}, {"member": "cell 4, site 155, O 96 (In3)", "r²SCAN, whole hole": 533.35, "r²SCAN, half a hole": 533.2, "LAK, whole hole": 533.51}, {"member": "cell 4, site 73, O 142 (In3)", "r²SCAN, whole hole": 533.26, "r²SCAN, half a hole": 533.09, "LAK, whole hole": 533.36}, {"member": "cell 5, site 165, O 105 (GaZn2)", "r²SCAN, whole hole": 533.8, "r²SCAN, half a hole": 533.87, "LAK, whole hole": 533.87}, {"member": "cell 5, site 79, O 149 (InGaZn)", "note": "Its form relaxes to another structure in HSE06.", "r²SCAN, whole hole": 533.88, "r²SCAN, half a hole": 533.99, "LAK, whole hole": 533.88}, {"member": "cell 5, site 82, O 82 (In3)", "r²SCAN, whole hole": 533.28, "r²SCAN, half a hole": 533.3, "LAK, whole hole": 533.36}, {"member": "cell 5, site 86, O 123 (In3)", "note": "Its form leaves a lasting rearrangement of the film.", "r²SCAN, half a hole": 533.44, "LAK, whole hole": 532.97}, {"member": "cell 6, site 148, O 120 (InGa)", "note": "Its form leaves a lasting rearrangement of the film.", "r²SCAN, whole hole": 533.44, "r²SCAN, half a hole": 533.35}, {"member": "cell 6, site 90, O 90 (In2)", "note": "Its form relaxes to another structure in HSE06."}, {"member": "cell 6, site 99, O 129 (InZn)", "r²SCAN, whole hole": 533.09, "r²SCAN, half a hole": 533.19, "LAK, whole hole": 533.2}, {"member": "cell 7, site 103, O 81 (In2Zn)", "r²SCAN, whole hole": 533.65, "r²SCAN, half a hole": 533.91, "LAK, whole hole": 533.67}, {"member": "cell 7, site 112, O 93 (In2Zn)", "r²SCAN, whole hole": 533.22, "r²SCAN, half a hole": 533.12, "LAK, whole hole": 533.3}, {"member": "cell 7, site 147, O 114 (In3)", "r²SCAN, whole hole": 532.72, "r²SCAN, half a hole": 532.54, "LAK, whole hole": 532.79}, {"member": "cell 7, site 76, O 139 (Zn2)", "note": "Its form lies over another that a wider search found at its site.", "r²SCAN, whole hole": 533.58, "r²SCAN, half a hole": 533.71, "LAK, whole hole": 533.58}, {"member": "cell 7, site 76, from a later search, O 139 (Zn3)", "r²SCAN, whole hole": 534.25, "r²SCAN, half a hole": 534.56, "LAK, whole hole": 534.17}]}, {"quantity": "the mean energy of a hydroxyl's O at charge +1, in eV", "methods_and_checks": ["Plane-wave PAW DFT in VASP 6.6.1, with the potentials In_d, Ga_d_GW, Zn, O and H, at 450 eV, in a periodic amorphous cell of about 72 metal atoms, made self-consistent at the one k-point (¼, ¼, ¼). Each run begins with a rough one in PBEsol, which in a charged cell gives a BRMIX warning, as it starts from neutral atoms. Every run is a single point at a structure that r²SCAN relaxed in our DFT code, in a cell that a learned potential had quenched. A defect's structure is a minimum from a search about one site. It needn't be the lowest there, nor its charge the stable one. The cell has one defect for about 100 O, and a uniform background cancels any charge. Its O are matched to the perfect film's by the least movement, which also names any vacant site, and a distance from the defect is from the nearest of that site and its H. The O K edge is the absorption of X-rays by one O's 1s electron, in the dipole approximation, as the mean of three polarisations. The cell is made self-consistent, without spin, with a whole 1s electron or half of one taken from that O and from the cell, in the meta-GGA r²SCAN or LAK. With that density held, the empty levels are found at four special k-points. A line's energy is its level, plus the cost in total energy of the whole hole in the same functional, plus one constant for each method, which puts crystalline ZnO's highest peak at 537.6 eV, the median of seven published spectra, which span 1.1 eV. Lines are Gaussians, 1 eV wide at half height, and there are no vibrations or excitations of a second electron. Everything is for 528 to 548 eV. The edge is where the cross-section first reaches 0.25 Mb, the mean energy is weighted by it, and a peak is a maximum that stands out by 3% of the highest. An initial-state shift is the depth of r²SCAN's 1s level with no hole, less the mean in the perfect cell. For that, the levels of the half of the atoms that lie furthest from the defect are aligned with the perfect cell's. The O is the hydroxyl's, or at a vacancy the one within 4 Å whose level the vacancy changes most, up or down. It's compared with the O at the same site of the perfect film. A film's spectrum would be the mean over all its O. The initial-state shifts aren't corrected for the charged defect's periodic images or background. In, Ga and Zn count as bonded to O within 2.65, 2.35 and 2.5 Å, and to H within 2.45, 2.2 and 2.25, and H to O within 1.3. At three sites in r²SCAN with a whole hole, a 3×3×3 mesh in place of the four k-points changed the cross-section by 1% on average, and moved the edge and peaks by at most 0.1 eV, though a faint peak can come or go. No larger cell was tried, and no second code has repeated a spectrum. Six measured peaks of crystalline β-Ga₂O₃, In₂O₃ and Mg(OH)₂ were compared with our nearest ones. On the scale that we had fixed beforehand, from the highest peaks of ZnO and MgO, r²SCAN's with a whole hole were 1.0 eV off on average, or 30% of the peaks' spacing, which misses our bar of 15%. That matched different peaks of MgO, so after seeing the spectra we set the scale here on ZnO alone. On it the miss is 0.5 eV (15%) with a whole hole in either functional, which is no fresh test. Half a hole does as well on the oxides, but gives no separate first peak in the hydroxide. The heights weren't checked, and we found no measured spectrum of a film like these or of a defect."], "members": [{"member": "cell 1, site 120, O 120 (In2Zn)", "note": "Its form leaves a lasting rearrangement of the film.", "r²SCAN, whole hole": 539.26, "r²SCAN, half a hole": 540.03, "LAK, whole hole": 539.22}, {"member": "cell 1, site 154, O 105 (In2Zn)", "r²SCAN, whole hole": 539.7, "r²SCAN, half a hole": 540.31, "LAK, whole hole": 539.73}, {"member": "cell 1, site 99, O 111 (In2Zn)", "r²SCAN, whole hole": 539.36, "r²SCAN, half a hole": 539.97, "LAK, whole hole": 539.32}, {"member": "cell 2, site 140, O 149 (Zn3)", "r²SCAN, whole hole": 539.7, "r²SCAN, half a hole": 540.43, "LAK, whole hole": 539.72}, {"member": "cell 2, site 143, O 118 (InZn2)", "r²SCAN, whole hole": 539.23, "r²SCAN, half a hole": 539.87, "LAK, whole hole": 539.19}, {"member": "cell 2, site 145, O 127 (In3)", "r²SCAN, whole hole": 538.62, "r²SCAN, half a hole": 539.21, "LAK, whole hole": 538.56}, {"member": "cell 2, site 148, O 162 (InGaZn)", "r²SCAN, whole hole": 539.42, "r²SCAN, half a hole": 540.14, "LAK, whole hole": 539.43}, {"member": "cell 3, site 132, O 81 (In2Zn)", "r²SCAN, whole hole": 539.3, "r²SCAN, half a hole": 539.93, "LAK, whole hole": 539.31}, {"member": "cell 3, site 135, O 143 (In2Zn)", "r²SCAN, half a hole": 539.72, "LAK, whole hole": 539.05}, {"member": "cell 3, site 78, O 91 (InZn)", "r²SCAN, whole hole": 539.23, "r²SCAN, half a hole": 539.89, "LAK, whole hole": 539.22}, {"member": "cell 3, site 82, O 100 (In2)", "r²SCAN, whole hole": 539.36, "r²SCAN, half a hole": 539.94, "LAK, whole hole": 539.37}, {"member": "cell 4, site 103, O 163 (In2Zn)", "note": "Its form leaves a lasting rearrangement of the film.", "r²SCAN, whole hole": 539.51, "r²SCAN, half a hole": 540.16, "LAK, whole hole": 539.43}, {"member": "cell 4, site 139, O 81 (GaZn)", "note": "Its form lies over another that a wider search found at its site.", "r²SCAN, whole hole": 539.46, "r²SCAN, half a hole": 540.18, "LAK, whole hole": 539.46}, {"member": "cell 4, site 155, O 96 (In3)", "r²SCAN, whole hole": 539.37, "r²SCAN, half a hole": 540.03, "LAK, whole hole": 539.42}, {"member": "cell 4, site 73, O 142 (In3)", "r²SCAN, whole hole": 539.51, "r²SCAN, half a hole": 540.17, "LAK, whole hole": 539.54}, {"member": "cell 5, site 165, O 105 (GaZn2)", "r²SCAN, whole hole": 539.47, "r²SCAN, half a hole": 540.15, "LAK, whole hole": 539.47}, {"member": "cell 5, site 79, O 149 (InGaZn)", "note": "Its form relaxes to another structure in HSE06.", "r²SCAN, whole hole": 539.2, "r²SCAN, half a hole": 539.89, "LAK, whole hole": 539.15}, {"member": "cell 5, site 82, O 82 (In3)", "r²SCAN, whole hole": 539.01, "r²SCAN, half a hole": 539.62, "LAK, whole hole": 539.02}, {"member": "cell 5, site 86, O 123 (In3)", "note": "Its form leaves a lasting rearrangement of the film.", "r²SCAN, whole hole": 539.2, "r²SCAN, half a hole": 539.84, "LAK, whole hole": 539.13}, {"member": "cell 6, site 148, O 120 (InGa)", "note": "Its form leaves a lasting rearrangement of the film.", "r²SCAN, whole hole": 540.17, "r²SCAN, half a hole": 540.86, "LAK, whole hole": 540.23}, {"member": "cell 6, site 90, O 90 (In2)", "note": "Its form relaxes to another structure in HSE06."}, {"member": "cell 6, site 99, O 129 (InZn)", "r²SCAN, whole hole": 539.11, "r²SCAN, half a hole": 539.74, "LAK, whole hole": 539.14}, {"member": "cell 7, site 103, O 81 (In2Zn)", "r²SCAN, whole hole": 539.38, "r²SCAN, half a hole": 539.94, "LAK, whole hole": 539.35}, {"member": "cell 7, site 112, O 93 (In2Zn)", "r²SCAN, whole hole": 539.75, "r²SCAN, half a hole": 540.37, "LAK, whole hole": 539.79}, {"member": "cell 7, site 147, O 114 (In3)", "r²SCAN, whole hole": 538.96, "r²SCAN, half a hole": 539.5, "LAK, whole hole": 538.95}, {"member": "cell 7, site 76, O 139 (Zn2)", "note": "Its form lies over another that a wider search found at its site.", "r²SCAN, whole hole": 539.4, "r²SCAN, half a hole": 540.17, "LAK, whole hole": 539.31}, {"member": "cell 7, site 76, from a later search, O 139 (Zn3)", "r²SCAN, whole hole": 539.38, "r²SCAN, half a hole": 540.14, "LAK, whole hole": 539.31}]}, {"quantity": "the change from the perfect film in the edge of a hydroxyl's O at charge +1, in eV", "methods_and_checks": ["Plane-wave PAW DFT in VASP 6.6.1, with the potentials In_d, Ga_d_GW, Zn, O and H, at 450 eV, in a periodic amorphous cell of about 72 metal atoms, made self-consistent at the one k-point (¼, ¼, ¼). Each run begins with a rough one in PBEsol, which in a charged cell gives a BRMIX warning, as it starts from neutral atoms. Every run is a single point at a structure that r²SCAN relaxed in our DFT code, in a cell that a learned potential had quenched. A defect's structure is a minimum from a search about one site. It needn't be the lowest there, nor its charge the stable one. The cell has one defect for about 100 O, and a uniform background cancels any charge. Its O are matched to the perfect film's by the least movement, which also names any vacant site, and a distance from the defect is from the nearest of that site and its H. The O K edge is the absorption of X-rays by one O's 1s electron, in the dipole approximation, as the mean of three polarisations. The cell is made self-consistent, without spin, with a whole 1s electron or half of one taken from that O and from the cell, in the meta-GGA r²SCAN or LAK. With that density held, the empty levels are found at four special k-points. A line's energy is its level, plus the cost in total energy of the whole hole in the same functional, plus one constant for each method, which puts crystalline ZnO's highest peak at 537.6 eV, the median of seven published spectra, which span 1.1 eV. Lines are Gaussians, 1 eV wide at half height, and there are no vibrations or excitations of a second electron. Everything is for 528 to 548 eV. The edge is where the cross-section first reaches 0.25 Mb, the mean energy is weighted by it, and a peak is a maximum that stands out by 3% of the highest. An initial-state shift is the depth of r²SCAN's 1s level with no hole, less the mean in the perfect cell. For that, the levels of the half of the atoms that lie furthest from the defect are aligned with the perfect cell's. The O is the hydroxyl's, or at a vacancy the one within 4 Å whose level the vacancy changes most, up or down. It's compared with the O at the same site of the perfect film. A film's spectrum would be the mean over all its O. The initial-state shifts aren't corrected for the charged defect's periodic images or background. In, Ga and Zn count as bonded to O within 2.65, 2.35 and 2.5 Å, and to H within 2.45, 2.2 and 2.25, and H to O within 1.3. At three sites in r²SCAN with a whole hole, a 3×3×3 mesh in place of the four k-points changed the cross-section by 1% on average, and moved the edge and peaks by at most 0.1 eV, though a faint peak can come or go. No larger cell was tried, and no second code has repeated a spectrum. Six measured peaks of crystalline β-Ga₂O₃, In₂O₃ and Mg(OH)₂ were compared with our nearest ones. On the scale that we had fixed beforehand, from the highest peaks of ZnO and MgO, r²SCAN's with a whole hole were 1.0 eV off on average, or 30% of the peaks' spacing, which misses our bar of 15%. That matched different peaks of MgO, so after seeing the spectra we set the scale here on ZnO alone. On it the miss is 0.5 eV (15%) with a whole hole in either functional, which is no fresh test. Half a hole does as well on the oxides, but gives no separate first peak in the hydroxide. The heights weren't checked, and we found no measured spectrum of a film like these or of a defect."], "members": [{"member": "cell 1, site 120, O 120 (In2Zn)", "note": "Its form leaves a lasting rearrangement of the film.", "r²SCAN, whole hole": 1.69, "LAK, whole hole": 1.7}, {"member": "cell 1, site 154, O 105 (In2Zn)", "LAK, whole hole": 2.11}, {"member": "cell 1, site 99, O 111 (In2Zn)", "r²SCAN, whole hole": 2.18, "r²SCAN, half a hole": 2.49, "LAK, whole hole": 2.24}, {"member": "cell 2, site 140, O 149 (Zn3)", "r²SCAN, whole hole": 1.56, "r²SCAN, half a hole": 1.71, "LAK, whole hole": 1.67}, {"member": "cell 2, site 143, O 118 (InZn2)", "r²SCAN, whole hole": 1.93, "r²SCAN, half a hole": 2.14}, {"member": "cell 2, site 145, O 127 (In3)", "r²SCAN, half a hole": 2.5, "LAK, whole hole": 2.36}, {"member": "cell 2, site 148, O 162 (InGaZn)", "r²SCAN, half a hole": 2.52, "LAK, whole hole": 2.12}, {"member": "cell 3, site 132, O 81 (In2Zn)", "r²SCAN, whole hole": 1.63, "r²SCAN, half a hole": 1.71, "LAK, whole hole": 1.79}, {"member": "cell 3, site 135, O 143 (In2Zn)", "r²SCAN, whole hole": 1.82, "LAK, whole hole": 1.92}, {"member": "cell 3, site 78, O 91 (InZn)", "r²SCAN, whole hole": 2.27, "r²SCAN, half a hole": 2.4, "LAK, whole hole": 2.37}, {"member": "cell 3, site 82, O 100 (In2)", "r²SCAN, whole hole": 1.67, "r²SCAN, half a hole": 1.85, "LAK, whole hole": 1.81}, {"member": "cell 4, site 103, O 163 (In2Zn)", "note": "Its form leaves a lasting rearrangement of the film.", "r²SCAN, whole hole": 1.75, "r²SCAN, half a hole": 1.87, "LAK, whole hole": 1.77}, {"member": "cell 4, site 139, O 81 (GaZn)", "note": "Its form lies over another that a wider search found at its site.", "r²SCAN, whole hole": 0.89, "r²SCAN, half a hole": 1.0, "LAK, whole hole": 1.04}, {"member": "cell 4, site 155, O 96 (In3)", "r²SCAN, whole hole": 2.41, "r²SCAN, half a hole": 2.47, "LAK, whole hole": 2.61}, {"member": "cell 4, site 73, O 142 (In3)", "r²SCAN, whole hole": 2.16, "r²SCAN, half a hole": 2.2}, {"member": "cell 5, site 165, O 105 (GaZn2)", "r²SCAN, whole hole": 1.61, "r²SCAN, half a hole": 1.68, "LAK, whole hole": 1.7}, {"member": "cell 5, site 79, O 149 (InGaZn)", "note": "Its form relaxes to another structure in HSE06.", "r²SCAN, whole hole": 2.31, "r²SCAN, half a hole": 2.45, "LAK, whole hole": 2.35}, {"member": "cell 5, site 82, O 82 (In3)", "r²SCAN, whole hole": 2.07, "r²SCAN, half a hole": 2.19, "LAK, whole hole": 2.19}, {"member": "cell 5, site 86, O 123 (In3)", "note": "Its form leaves a lasting rearrangement of the film.", "r²SCAN, whole hole": 1.07, "r²SCAN, half a hole": 1.54, "LAK, whole hole": 0.94}, {"member": "cell 6, site 148, O 120 (InGa)", "note": "Its form leaves a lasting rearrangement of the film.", "r²SCAN, whole hole": 1.39, "r²SCAN, half a hole": 1.4, "LAK, whole hole": 1.52}, {"member": "cell 6, site 90, O 90 (In2)", "note": "Its form relaxes to another structure in HSE06."}, {"member": "cell 6, site 99, O 129 (InZn)", "r²SCAN, whole hole": 2.09, "r²SCAN, half a hole": 2.4, "LAK, whole hole": 2.22}, {"member": "cell 7, site 103, O 81 (In2Zn)", "r²SCAN, half a hole": 2.4, "LAK, whole hole": 2.09}, {"member": "cell 7, site 112, O 93 (In2Zn)", "LAK, whole hole": 2.21}, {"member": "cell 7, site 147, O 114 (In3)", "r²SCAN, whole hole": 1.97, "r²SCAN, half a hole": 2.01, "LAK, whole hole": 2.12}, {"member": "cell 7, site 76, O 139 (Zn2)", "note": "Its form lies over another that a wider search found at its site.", "r²SCAN, whole hole": 2.33, "r²SCAN, half a hole": 2.55, "LAK, whole hole": 2.51}, {"member": "cell 7, site 76, from a later search, O 139 (Zn3)", "r²SCAN, whole hole": 3.0, "r²SCAN, half a hole": 3.4, "LAK, whole hole": 3.1}]}, {"quantity": "the change from the perfect film in the mean energy of a hydroxyl's O at charge +1, in eV", "methods_and_checks": ["Plane-wave PAW DFT in VASP 6.6.1, with the potentials In_d, Ga_d_GW, Zn, O and H, at 450 eV, in a periodic amorphous cell of about 72 metal atoms, made self-consistent at the one k-point (¼, ¼, ¼). Each run begins with a rough one in PBEsol, which in a charged cell gives a BRMIX warning, as it starts from neutral atoms. Every run is a single point at a structure that r²SCAN relaxed in our DFT code, in a cell that a learned potential had quenched. A defect's structure is a minimum from a search about one site. It needn't be the lowest there, nor its charge the stable one. The cell has one defect for about 100 O, and a uniform background cancels any charge. Its O are matched to the perfect film's by the least movement, which also names any vacant site, and a distance from the defect is from the nearest of that site and its H. The O K edge is the absorption of X-rays by one O's 1s electron, in the dipole approximation, as the mean of three polarisations. The cell is made self-consistent, without spin, with a whole 1s electron or half of one taken from that O and from the cell, in the meta-GGA r²SCAN or LAK. With that density held, the empty levels are found at four special k-points. A line's energy is its level, plus the cost in total energy of the whole hole in the same functional, plus one constant for each method, which puts crystalline ZnO's highest peak at 537.6 eV, the median of seven published spectra, which span 1.1 eV. Lines are Gaussians, 1 eV wide at half height, and there are no vibrations or excitations of a second electron. Everything is for 528 to 548 eV. The edge is where the cross-section first reaches 0.25 Mb, the mean energy is weighted by it, and a peak is a maximum that stands out by 3% of the highest. An initial-state shift is the depth of r²SCAN's 1s level with no hole, less the mean in the perfect cell. For that, the levels of the half of the atoms that lie furthest from the defect are aligned with the perfect cell's. The O is the hydroxyl's, or at a vacancy the one within 4 Å whose level the vacancy changes most, up or down. It's compared with the O at the same site of the perfect film. A film's spectrum would be the mean over all its O. The initial-state shifts aren't corrected for the charged defect's periodic images or background. In, Ga and Zn count as bonded to O within 2.65, 2.35 and 2.5 Å, and to H within 2.45, 2.2 and 2.25, and H to O within 1.3. At three sites in r²SCAN with a whole hole, a 3×3×3 mesh in place of the four k-points changed the cross-section by 1% on average, and moved the edge and peaks by at most 0.1 eV, though a faint peak can come or go. No larger cell was tried, and no second code has repeated a spectrum. Six measured peaks of crystalline β-Ga₂O₃, In₂O₃ and Mg(OH)₂ were compared with our nearest ones. On the scale that we had fixed beforehand, from the highest peaks of ZnO and MgO, r²SCAN's with a whole hole were 1.0 eV off on average, or 30% of the peaks' spacing, which misses our bar of 15%. That matched different peaks of MgO, so after seeing the spectra we set the scale here on ZnO alone. On it the miss is 0.5 eV (15%) with a whole hole in either functional, which is no fresh test. Half a hole does as well on the oxides, but gives no separate first peak in the hydroxide. The heights weren't checked, and we found no measured spectrum of a film like these or of a defect."], "members": [{"member": "cell 1, site 120, O 120 (In2Zn)", "note": "Its form leaves a lasting rearrangement of the film.", "r²SCAN, whole hole": 0.71, "r²SCAN, half a hole": 1.31, "LAK, whole hole": 0.71}, {"member": "cell 1, site 154, O 105 (In2Zn)", "r²SCAN, whole hole": 1.18, "r²SCAN, half a hole": 1.59, "LAK, whole hole": 1.21}, {"member": "cell 1, site 99, O 111 (In2Zn)", "LAK, whole hole": 0.74}, {"member": "cell 2, site 140, O 149 (Zn3)", "r²SCAN, whole hole": 0.83, "LAK, whole hole": 0.88}, {"member": "cell 2, site 143, O 118 (InZn2)", "r²SCAN, whole hole": 0.96, "r²SCAN, half a hole": 1.41, "LAK, whole hole": 0.98}, {"member": "cell 2, site 145, O 127 (In3)", "r²SCAN, whole hole": 0.81, "r²SCAN, half a hole": 1.34, "LAK, whole hole": 0.78}, {"member": "cell 2, site 148, O 162 (InGaZn)", "r²SCAN, whole hole": 0.82, "r²SCAN, half a hole": 1.25, "LAK, whole hole": 0.87}, {"member": "cell 3, site 132, O 81 (In2Zn)", "r²SCAN, whole hole": 1.04, "r²SCAN, half a hole": 1.52, "LAK, whole hole": 1.09}, {"member": "cell 3, site 135, O 143 (In2Zn)", "r²SCAN, whole hole": 0.89, "r²SCAN, half a hole": 1.43, "LAK, whole hole": 0.92}, {"member": "cell 3, site 78, O 91 (InZn)", "r²SCAN, whole hole": 1.15, "r²SCAN, half a hole": 1.73}, {"member": "cell 3, site 82, O 100 (In2)", "r²SCAN, whole hole": 1.13, "r²SCAN, half a hole": 1.71, "LAK, whole hole": 1.18}, {"member": "cell 4, site 103, O 163 (In2Zn)", "note": "Its form leaves a lasting rearrangement of the film.", "r²SCAN, whole hole": 0.74, "r²SCAN, half a hole": 1.26, "LAK, whole hole": 0.72}, {"member": "cell 4, site 139, O 81 (GaZn)", "note": "Its form lies over another that a wider search found at its site.", "r²SCAN, whole hole": 0.74, "r²SCAN, half a hole": 1.08, "LAK, whole hole": 0.77}, {"member": "cell 4, site 155, O 96 (In3)", "r²SCAN, whole hole": 1.06, "r²SCAN, half a hole": 1.55, "LAK, whole hole": 1.12}, {"member": "cell 4, site 73, O 142 (In3)", "r²SCAN, half a hole": 1.67, "LAK, whole hole": 1.22}, {"member": "cell 5, site 165, O 105 (GaZn2)", "r²SCAN, whole hole": 0.86, "r²SCAN, half a hole": 1.31, "LAK, whole hole": 0.9}, {"member": "cell 5, site 79, O 149 (InGaZn)", "note": "Its form relaxes to another structure in HSE06.", "r²SCAN, whole hole": 0.66, "r²SCAN, half a hole": 1.08, "LAK, whole hole": 0.64}, {"member": "cell 5, site 82, O 82 (In3)", "r²SCAN, whole hole": 1.09, "r²SCAN, half a hole": 1.55}, {"member": "cell 5, site 86, O 123 (In3)", "note": "Its form leaves a lasting rearrangement of the film.", "r²SCAN, whole hole": 1.02, "r²SCAN, half a hole": 1.43, "LAK, whole hole": 0.97}, {"member": "cell 6, site 148, O 120 (InGa)", "note": "Its form leaves a lasting rearrangement of the film.", "r²SCAN, whole hole": 1.5, "r²SCAN, half a hole": 1.92, "LAK, whole hole": 1.58}, {"member": "cell 6, site 90, O 90 (In2)", "note": "Its form relaxes to another structure in HSE06."}, {"r²SCAN, whole hole": 0.6}, {"member": "cell 6, site 99, O 129 (InZn)", "r²SCAN, whole hole": 0.65, "r²SCAN, half a hole": 1.23, "LAK, whole hole": 0.69}, {"member": "cell 7, site 103, O 81 (In2Zn)", "r²SCAN, whole hole": 1.33, "r²SCAN, half a hole": 1.75, "LAK, whole hole": 1.32}, {"member": "cell 7, site 112, O 93 (In2Zn)", "r²SCAN, half a hole": 1.6}, {"member": "cell 7, site 147, O 114 (In3)", "r²SCAN, whole hole": 0.66, "r²SCAN, half a hole": 1.15, "LAK, whole hole": 0.67}, {"member": "cell 7, site 76, O 139 (Zn2)", "note": "Its form lies over another that a wider search found at its site.", "r²SCAN, half a hole": 1.75, "LAK, whole hole": 1.09}, {"member": "cell 7, site 76, from a later search, O 139 (Zn3)", "r²SCAN, whole hole": 1.09, "r²SCAN, half a hole": 1.73, "LAK, whole hole": 1.09}]}]}